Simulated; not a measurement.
{"formula": "Na2PbSnF6", "space_group": "R3", "property": "band gap", "method": {"name": "HSE06, without phonons or spin–orbit coupling, but for the values that name the coupling", "program": "dft", "known_error": "In our tests on ten halides of Tl or Pb, HSE06 without spin–orbit coupling missed the measured gap by 0.3 eV on average, either way."}, "notes": ["The change that spin–orbit coupling makes to the gap is from HSE06 made self-consistent with it.", "In our tests on five halides of Tl or Pb, HSE06's gap with the coupling was 0.4 to 1.0 eV narrower than the measured one.", "Coordinates of k are in the reciprocal axes of the conventional cell."], "structure": {"cell": {"a": 6.195, "c": 14.312}, "sites": [["Na", "3a", 0, 0, 0], ["Na", "3a", 0, 0, 0.5007], ["Pb", "3a", 0, 0, 0.2246], ["Sn", "3a", 0, 0, 0.725], ["F", "9b", 0.0424, 0.2719, 0.6231], ["F", "9b", 0.0415, 0.6047, 0.78]], "relaxed_in": "r²SCAN", "starting_structure": "a calculated one from the Alexandria database"}, "values": {"band_gap_eV": 4.9, "gap_type": "direct", "valence_top_at": "zone-boundary point k = (0, 0.5, 1)", "conduction_bottom_at": "zone-boundary point k = (0, 0.5, 1)", "least_direct_gap_eV": 4.9, "band_gap_with_spin_orbit_eV": 4.6, "least_direct_gap_with_spin_orbit_eV": 4.6}, "ground_state": {"method": "r²SCAN", "program": "dft", "energy_above_hull_meV_per_atom": 36, "band_gap_eV": 4.17, "band_gap_with_spin_orbit_eV": 3.86, "magnetic_order": "none"}, "run_times": {"this_property": ["HSE06 single point with band energies, 2 runs (10 atoms): 15 s (50 k-points, bands at 2 k-points) and 15 s (3×3×3 k-mesh, bands at 3 k-points) on 16 vCPUs (Intel Xeon).", "HSE06+SOC single point with band energies (10 atoms, 3×3×3 k-mesh, bands at 3 k-points): 1.9 min on 16 vCPUs (Intel Xeon).", "Together these used 38 vCPU-minutes."]}}